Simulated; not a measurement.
{"formula": "Cs2ZnGeS4", "space_group": "Fddd", "property": "band gap", "method": {"name": "HSE06, without phonons or spin–orbit coupling, but for the values that name the coupling", "program": "dft", "known_error": "In our tests on 150 semiconductors to which it gave 1 to 4 eV, HSE06 missed the measured gap by 0.3 eV on average, and was up to about 1 eV too narrow in ionic ones."}, "notes": ["HSE06's band edges were sought on its k-mesh, at points where the ground state's bands lie at or near their edges, and where its own levels pointed to a narrower gap. So a place that symmetry doesn't fix is usually taken from those bands, and is only rough.", "Coordinates of k are in the reciprocal axes of the conventional cell."], "structure": {"origin_choice": 2, "cell": {"a": 5.941, "b": 13.399, "c": 24.167}, "sites": [["Cs", "16g", 0.125, 0.125, 0.446], ["Zn", "8a", 0.125, 0.125, 0.125], ["Ge", "8b", 0.125, 0.125, 0.625], ["S", "32h", 0.1085, 0.2845, 0.9265]], "relaxed_in": "r²SCAN+rVV10", "starting_structure": "a calculated one from the Alexandria database"}, "values": {"band_gap_eV": 3.97, "gap_type": "indirect, but nearly direct", "valence_top_at": "near k = (0.5, 0.04, 0.06)", "conduction_bottom_at": "Γ", "least_direct_gap_eV": 3.98, "least_direct_gap_at": "Γ", "band_gap_with_spin_orbit_eV": 3.97}, "ground_state": {"method": "r²SCAN+rVV10", "program": "dft", "energy_above_hull_meV_per_atom": 0, "band_gap_eV": 3.2, "magnetic_order": "none"}, "notes_on_the_results": {"notes": ["Spin–orbit coupling doesn't change the gap in r²SCAN on this structure, and so is taken not to change HSE06's."]}, "run_times": {"this_property": ["HSE06 single point with band energies (16 atoms, 15 k-points, bands at 7 k-points): 29 s on 16 vCPUs (Intel Xeon).", "r²SCAN single point, 2 runs (16 atoms): 13 s (20 k-points) and 18 s (80 k-points) on 4 vCPUs (Intel Xeon).", "r²SCAN single point with band energies (16 atoms, 20 k-points, bands at 45 k-points): 12 s on 16 vCPUs (Intel Xeon).", "r²SCAN single point with band energies, 2 runs (16 atoms, 20 k-points): 22 s (bands at 15 k-points) and 30 s (bands at 19 k-points) on 4 vCPUs (Intel Xeon).", "r²SCAN+SOC single point with band energies (16 atoms, 20 k-points, with a search for the band edges over many further k-points): 36 s on 16 vCPUs (Intel Xeon).", "Together these used 26 vCPU-minutes.", "Of these, the runs added for a study of the band edges with spin–orbit coupling (methods run: r²SCAN, r²SCAN+SOC) used 18 vCPU-minutes.", "A calculation may also rest on runs that weren't added for it."]}}